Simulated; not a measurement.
{"formula": "Fr2KYI6", "space_group": "Fm-3m", "property": "spin–orbit splittings at the band edges", "method": {"name": "r²SCAN with spin–orbit coupling", "program": "our DFT code", "known_error": "In our tests on 11 semiconductors with no atom heavier than tellurium, r²SCAN's split-off energies were typically 5% under the measured ones (in Carrier and Wei, arXiv:cond-mat/0403409), while its gaps are usually too narrow, and its spin splittings have had only one test against measurement (Sakano et al., arXiv:1205.3005)."}, "notes": ["The bands, and so the gap, were made self-consistent with spin–orbit coupling, with no atom moved.", "The crystal has an inversion, which with time reversal keeps every level twofold, so no band's spins are split.", "The remaining notes are on the crystal's structure and ground state.", "Nearly all the compounds of Fr from which the hull is built are copies of like elements' compounds, so a missing competing phase is likelier than usual.", "The gap of a halide in r²SCAN+rVV10 is typically 25 to 35% too narrow, by our tests.", "With spin–orbit coupling a gap in r²SCAN+rVV10 is usually too narrow, so it needn't be nearer the real one than the gap without."], "structure": {"cell": {"a": 12.526}, "sites": [["Fr", "8c", 0.25, 0.25, 0.25], ["K", "4a", 0, 0, 0], ["Y", "4b", 0.5, 0.5, 0.5], ["I", "24e", 0.261, 0, 0]], "relaxed_in": "r²SCAN+rVV10", "starting_structure": "a guess, made by putting other elements into another crystal's structure, with its cell estimated from like compounds, by learned potentials and a fit to DFT's volumes"}, "values": {"r²SCAN_gap_without_the_coupling_eV": 3.71, "r²SCAN_gap_with_the_coupling_eV": 3.5, "valence_top_at": "Γ", "conduction_bottom_at": "Γ", "valence_spin_splitting_meV": 0, "valence_spin_splitting_coefficient_α_eV_Å": 0, "conduction_spin_splitting_meV": 0, "conduction_spin_splitting_coefficient_α_eV_Å": 0}, "ground_state": {"method": "r²SCAN+rVV10", "program": "our DFT code", "energy_above_hull_meV_per_atom": 31, "magnetic_order": "none"}, "repeats": [{"of": "a study of the band edges with spin–orbit coupling", "report": ["VASP calculated the crystal again in r²SCAN with spin–orbit coupling, self-consistently and with no atom moved. VASP's levels were taken at the k-points of our DFT code's edges. The bands without the coupling are our DFT code's.", "Band gap with the coupling: 3.51 eV, direct, at Γ.", "Without the coupling, the valence edge at Γ is a threefold level. With it, the second pair of levels there lies under 1 meV lower than the first, and the third 106 meV lower. The closest fit to one threefold level has a split-off energy of 106 meV. That doesn't count as a value, since without the coupling another level lies only 240 meV beyond it, and may be among those pairs.", "Without the coupling, the conduction edge at Γ is a threefold level. With it, the second pair of levels there lies under 1 meV higher than the first, and the third 47 meV higher. The closest fit to one threefold level has a split-off energy of 47 meV, with the reverse of the coupling's sign in p orbitals. That doesn't count as a value, since without the coupling another level lies 527 meV higher, and the coupling here may be strong enough to mingle the two.", "The crystal has an inversion, which with time reversal keeps every level twofold, so no band's spins are split."]}], "notes_on_the_results": {"notes": ["Without the coupling, the valence edge at Γ is a threefold level. With it, the second pair of levels there lies under 1 meV lower than the first, and the third 100 meV lower. The closest fit to one threefold level has a split-off energy of 100 meV. That doesn't count as a value, since without the coupling another level lies only 240 meV beyond it, and may be among those pairs.", "Without the coupling, the conduction edge at Γ is a threefold level. With it, the second pair of levels there lies under 1 meV higher than the first, and the third 47 meV higher. The closest fit to one threefold level has a split-off energy of 47 meV, with the reverse of the coupling's sign in p orbitals. That doesn't count as a value, since without the coupling another level lies 527 meV higher, and the coupling here may be strong enough to mingle the two."]}, "run_times": {"this_property": ["Our DFT code, r²SCAN single point, 2 runs (10 atoms): 12 s (3×3×3 k-mesh) and 18 s (5×5×5 k-mesh) on 4 vCPUs (Intel Xeon).", "Our DFT code, r²SCAN single point with band energies, 2 runs (10 atoms, 3×3×3 k-mesh): 14 s (bands at 7 k-points) and 21 s (bands at 22 k-points) on 4 vCPUs (AMD EPYC).", "Our DFT code, r²SCAN+SOC single point with band energies (10 atoms, 3×3×3 k-mesh, with a search for the band edges over many further k-points): 1.7 min on 16 vCPUs (AMD EPYC).", "Together these used 32 vCPU-minutes."]}}